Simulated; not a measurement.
{"formula": "Ba2YGeS5", "space_group": "Cmc2_1", "property": "orbital make-up of the electronic states", "method": {"name": "r²SCAN+rVV10, with Löwdin's projections of the states", "program": "our DFT code", "known_error": "In our tests on 61 crystals, our DFT code and VASP agreed within 0.05 eV on a centre and 1 point on a share nine times in ten, but another choice of orbitals often changes a share by 10 to 60% of itself, and typically moves a centre by 0.1 eV, or by 0.3 for an early metal's d and 0.7 for a metal's p."}, "notes": ["Our DFT code projects the states on free atoms' orbitals, made orthogonal by Löwdin's method, and our own script averages over energy, so counts and shares are approximate.", "A shell's centre is the mean energy of the middle 80% of its filled states, over all its element's atoms, and its marks are the means around their 10% and 90% points. Its count includes its share of the bonds, so a formally empty shell has one too.", "Energies are from the Fermi level, and states are counted down to −17 eV. A shell may have gaps between its marks, so its centre is a mean and needn't be a level. Weight in a distant band can pull a mark far out, and the centre too.", "Densities of states are of both spins, and are converged to about 5%, except beside narrow peaks and in dips. Those at the Fermi level are averaged over about 0.1 eV, so beside a steep edge they take in its tail.", "The rest of the states lies in shells that aren't named, such as most elements' outer s, or in no orbital, as between the atoms. Most metals' empty p shells aren't projected on, so their neighbours' counts and shares take in part of that weight.", "The empty d shell of Ba is projected on for the shares, and not for the counts.", "The d shells of Ba and Y are wide enough to take in part of the neighbours' states, so their weight in the filled states and at the Fermi level can be too high.", "These states are calculated without spin–orbit coupling, which would split Ba 5p."], "values": {"filled_shells": {"Ba 5p": {"electrons_per_atom": 6.0, "centre_eV": -13.53, "lower_mark_eV": -14.3, "upper_mark_eV": -12.4}, "Y 4d": {"electrons_per_atom": 1.7, "centre_eV": null, "lower_mark_eV": null, "upper_mark_eV": -2.7}, "Ge 4s": {"electrons_per_atom": 1.5, "centre_eV": -9.27, "lower_mark_eV": -15.3, "upper_mark_eV": -1.3}, "Ge 4p": {"electrons_per_atom": 2.2, "centre_eV": null, "lower_mark_eV": null, "upper_mark_eV": -2.4}, "S 3p": {"electrons_per_atom": 5.0, "centre_eV": -3.42, "lower_mark_eV": -5.7, "upper_mark_eV": -2.3}}, "states_at_the_fermi_level_per_eV_per_atom": 0.038, "mean_states_per_eV_per_atom_in_ranges_from_the_fermi_level": {"−1.5 to 0 eV": 0.05, "−0.3 to 0 eV": 0.039, "0 to 0.3 eV": 0.041, "0 to 1.5 eV": 0.11}, "shares_at_the_fermi_level_percent": {"S 3p": 38, "Ge 4s": 29, "Ge 4p": 16, "Y 4d": 4, "Ba 5d": 4, "the rest": 10}, "states_at_the_fermi_level_per_eV_per_atom_of_its_element": {"Ba 5d": 0.006, "Y 4d": 0.013, "Ge 4s": 0.099, "Ge 4p": 0.055, "S 3p": 0.026}}, "structure": {"cell": {"a": 4.294, "b": 17.641, "c": 12.523}, "sites": [["Ba", "4a", 0, 0.1187, 0], ["Ba", "4a", 0, 0.1277, 0.3574], ["Y", "4a", 0, 0.2023, 0.6596], ["Ge", "4a", 0, 0.4472, 0.2509], ["S", "4a", 0, 0.04, 0.6753], ["S", "4a", 0, 0.2997, 0.0229], ["S", "4a", 0, 0.319, 0.309], ["S", "4a", 0, 0.3495, 0.6774], ["S", "4a", 0, 0.4983, 0.9129]], "relaxed_in": "r²SCAN+rVV10", "starting_structure": "a calculated one from the Alexandria database"}, "ground_state": {"method": "r²SCAN+rVV10", "program": "our DFT code", "energy_above_hull_meV_per_atom": 71, "magnetic_order": "none"}, "notes_on_the_results": {"notes": ["Part of Y 4d lies far down, among the s bands, which pull its lower mark down to −13.2 eV, and can pull its centre too, which comes out at −4.76 eV, so neither is given as a value.", "Part of Ge 4p lies far down, among the s bands, which pull its lower mark down to −14.3 eV, and can pull its centre too, which comes out at −6.95 eV, so neither is given as a value.", "Within 1.5 eV of the Fermi level the density of states, per eV and atom and averaged over about 0.1 eV, is highest (0.22) at +1.20 eV. Within 1.5 eV of the Fermi level it is lowest (0.038) at the Fermi level."]}, "run_times": {"this_property": ["Our DFT code, r²SCAN+rVV10 single point with density of states, 2 runs (18 atoms, 243 k-points, 1,536-point k-mesh for the density of states): 2.9 to 3.6 min each on 16 vCPUs (AMD EPYC).", "Of these, the runs added for the analysis of the shells (methods run: r²SCAN+rVV10) used 58 vCPU-minutes.", "Of these, the runs added for the analysis of the Fermi level (methods run: r²SCAN+rVV10) used 46 vCPU-minutes.", "A calculation may also rest on runs that weren't added for it."]}}